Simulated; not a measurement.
{"material": "W on GaSb(110)", "family": "semiconductors under one contact", "design": {"semiconductor": "GaSb", "face": "(110)", "contact": "W"}, "name": "W on GaSb(110)", "semiconductor": "GaSb", "semiconductor_face": "(110)", "contact": "W", "contact_structure": "bcc", "contact_space_group": "Im-3m", "spin": "none, so any magnetic order is left out", "terminating_element": null, "segregated_element": null, "method": "Periodic cells of alternating semiconductor and contact, each with two interfaces and its own orientation of the contact, which takes the strain. The learned potential PET-MAD chose each cell's endings and arrangement. Our DFT code then relaxed all but the semiconductor's middle in r²SCAN (PAW, 480 eV). A barrier joins r²SCAN's Fermi level to the bulk's HSE06 band edges through the electrostatic potential in that middle, with spin–orbit coupling in the valence edge. It and the interface energy are means of the cell's two interfaces. The interface energy is against the bulk semiconductor and the strained contact, whose strain energy is the learned potential's, at the chemical potentials given, which are in the middle of any range that is left free, and against the pure element for any added atoms. That with no reservoir has each cell at the potentials that favour it least, of those that the two crystals allow. A relaxation has settled once its forces are under 0.12 eV/Å and the next step promises under 0.03 eV, or once they are under 0.35 eV/Å and two steps have gained under 0.03 eV.", "check_against_measurements": {"summary": "The calculated electron barriers were compared with 84 published values, for cleanly laid metals and a few silicides on 16 semiconductors, and their difference between two semiconductors under one contact was 0.42 eV off (root mean square), or 0.38 eV without two partly finished cases. Diamond, SiC, GaN and ZnO were then set aside, as their barriers had been 0.6 to 1.2 eV off in separate checks of changing the contact, and on the other eleven it was 0.30 eV off, against 0.58 eV for predicting none, with barriers that were 0.16 eV too low on average, and nearly 0.4 eV on ZnS, ZnTe and CdTe. The difference between two contacts on one III–V crystal was worse than predicting none, and so was that between two nitrides or other such compounds on Si or Ge. On Ge, counting a later comparison, six of the seven contacts that were calculated under 0.35 eV measure 0.49 to 0.60. The ordered alloys, InAs, GaSb, AlSb, AlP, BP, BAs, BeTe, CdSe, the polar faces of CdS, compound contacts on any of these but Si and Ge, hole barriers, interface energies and the effect of changing the face are unchecked.", "properties": {"electron barrier": {"bar": "missed, with an error in a change of 0.42 eV, against a bar of 0.40 and 1.50 for predicting no change, once two partly finished cases are counted", "least_change_taken_as_resolved": "0.45 eV"}}, "failed": {"a barrier's change between two contacts on one III–V crystal": "an error in a change of 0.22 eV, against a bar of 0.40 and 0.17 for predicting no change", "a barrier's change between two nitrides or other such compounds on Si or Ge": "an error in a change of 0.36 eV, against a bar of 0.40 and 0.26 for predicting no change"}}, "notes": ["with one cell, the barrier is that of the arrangement found, and another search could give a different one", "every interface is clean and at 0 K; the search lets the outer 3 to 4 Å of each crystal mix, which for a reactive metal can take up most or all of the contact, as that may be only 11 Å thick", "the search is short and can miss the lowest arrangement, and the barriers have no image lowering or band bending", "the k-mesh is shifted to leave out the zone's centre, so states at a band's very edge aren't sampled; a negative barrier means that the Fermi level lies in the band, and its size is rough", "VASP supplied the band edges' small steps from the k-mesh to the true extrema, and the spin–orbit shift"], "caution": "Some of these results are doubtful; see the notes after them.", "electron_barrier_eV": 0.15, "hole_barrier_eV": 0.39, "hse06_band_gap_eV": 0.54, "interface_energy_J_per_m2": 1.66, "interface_energy_with_no_reservoir_J_per_m2": 1.76, "values_are": "means over the cells", "cells_without_a_result": 0, "barrier_standard_error_eV": 0.14, "barrier_standard_error_is": "from the 0.14 eV by which such a contact's cells usually scatter", "chemical_potentials_against_the_elements_eV": {"Ga": -0.23, "Sb": -0.23, "W": 0.0}, "cells": [{"contact_face": "(100)", "contact_strains_percent": [2.6, -3.2], "area_angstrom2": 79.8, "formula": "Ga40Sb36W64", "electron_barrier_eV": 0.15, "hole_barrier_eV": 0.39, "interface_energy_J_per_m2": 1.66, "k_mesh": [4, 2, 1], "largest_force_eV_per_angstrom": 0.044, "relaxation_settled": true, "thickest_mixed_layer_angstrom": 0.0, "contact_atoms": 64, "contact_atoms_over_3.6_angstrom_from_the_semiconductors": 32, "structure_from_the_learned_potential": {"lattice_angstrom": [[0.0, 6.132, 0.0], [-13.008, 0.0, 0.0], [2.697, 1.518, 39.243]], "species": ["W", "W", "W", "W", "W", "W", "W", "W", "W", "W", "W", "W", "W", "W", "W", "W", "W", "W", "W", "W", "W", "W", "W", "W", "Ga", "Ga", "Ga", "Ga", "Ga", "Sb", "Sb", "Sb", "Sb", "Sb", "Sb", "Ga", "Ga", "Ga", "Ga", "Sb", "Ga", "Ga", "Sb", "Sb", "Sb", "Sb", "Sb", "Ga", "Ga", "Ga", "Sb", "Sb", "Sb", "Ga", "Ga", "Ga", "Sb", "Sb", "Sb", "Ga", "Ga", "Ga", "Sb", "Sb", "Sb", "Ga", "Ga", "Ga", "Sb", "Sb", "Sb", "Ga", "Ga", "Ga", "Sb", "Sb", "Sb", "Ga", "Ga", "Ga", "Sb", "Sb", "Ga", "Ga", "Sb", "Ga", "Ga", "Ga", "Ga", "Sb", "Sb", "Sb", "Sb", "Sb", "Sb", "Ga", "Ga", "Ga", "Ga", "Ga", "W", "W", "W", "W", "W", "W", "W", "W", "W", "W", "W", "W", "W", "W", "W", "W", "W", "W", "W", "W", "W", "W", "W", "W", "W", "W", "W", "W", "W", "W", "W", "W", "W", "W", "W", "W", "W", "W", "W", "W"], "cartesian_positions_angstrom": [[-10.295, 3.682, -17.27], [-7.045, 3.682, -17.272], [-7.044, 0.615, -17.269], [-10.295, 0.615, -17.265], [-3.792, 3.687, -17.251], [-3.792, 0.614, -17.252], [-0.541, 3.686, -17.247], [-0.541, 0.614, -17.248], [-8.669, 5.217, -15.681], [-8.669, 2.145, -15.675], [-2.166, 2.152, -15.652], [-5.42, 2.149, -15.664], [-11.918, 2.148, -15.66], [-11.921, 5.221, -15.645], [-5.418, 5.222, -15.649], [-2.166, 5.223, -15.631], [-7.035, 3.683, -14.145], [-10.305, 3.686, -14.142], [-7.046, 0.6, -14.11], [-10.294, 0.599, -14.108], [-3.808, 3.626, -14.103], [-0.527, 3.627, -14.1], [-3.806, 0.664, -14.092], [-0.53, 0.664, -14.089], [-2.168, 5.198, -12.736], [-8.668, 2.175, -12.751], [-5.409, 5.2, -12.616], [-11.933, 5.199, -12.612], [-8.666, 5.215, -12.538], [-2.165, 2.152, -12.234], [-5.581, 2.134, -12.224], [-11.753, 2.131, -12.222], [-8.669, 4.464, -9.88], [-12.992, 4.795, -9.792], [-4.346, 4.795, -9.788], [-2.167, 3.257, -9.679], [-6.358, 3.098, -9.652], [-10.983, 3.097, -9.653], [-8.671, 6.035, -7.678], [-2.167, 1.582, -7.604], [-0.008, 0.037, -7.556], [-4.325, 0.038, -7.555], [-6.522, 1.486, -7.573], [-10.82, 1.486, -7.573], [0.0, 4.599, -5.42], [-8.672, 4.599, -5.42], [-4.336, 4.599, -5.42], [-10.84, 3.066, -5.42], [-6.504, 3.066, -5.42], [-2.168, 3.066, -5.42], [-10.84, 1.533, -3.252], [-6.504, 1.533, -3.252], [-2.168, 1.533, -3.252], [-8.672, 0.0, -3.252], [-4.336, 0.0, -3.252], [0.0, 0.0, -3.252], [-8.672, 4.599, -1.084], [-4.336, 4.599, -1.084], [0.0, 4.599, -1.084], [-6.504, 3.066, -1.084], [-2.168, 3.066, -1.084], [-10.84, 3.066, -1.084], [-6.504, 1.533, 1.084], [-2.168, 1.533, 1.084], [-10.84, 1.533, 1.084], [-4.336, 0.0, 1.084], [0.0, 0.0, 1.084], [-8.672, 0.0, 1.084], [-4.336, 4.599, 3.252], [0.0, 4.599, 3.252], [-8.672, 4.599, 3.252], [-2.168, 3.066, 3.252], [-10.84, 3.066, 3.252], [-6.504, 3.066, 3.252], [-2.168, 1.533, 5.42], [-10.84, 1.533, 5.42], [-6.504, 1.533, 5.42], [0.0, 0.0, 5.42], [-8.672, 0.0, 5.42], [-4.336, 0.0, 5.42], [-12.994, 4.535, 7.556], [-8.695, 4.538, 7.557], [-6.495, 3.101, 7.566], [-2.187, 3.099, 7.567], [-4.34, 4.657, 7.616], [-10.843, 2.96, 7.673], [-0.14, 6.134, 9.632], [-8.54, 6.138, 9.633], [-4.339, 0.215, 9.689], [-6.551, 1.728, 9.818], [-2.126, 1.726, 9.821], [-10.845, 1.378, 9.861], [-7.762, 5.167, 12.197], [-0.926, 5.17, 12.198], [-4.344, 5.193, 12.21], [-10.846, 2.123, 12.502], [-1.118, 2.112, 12.554], [-7.573, 2.11, 12.559], [-10.849, 5.209, 12.718], [-4.344, 2.106, 12.72], [-2.709, 3.708, 14.064], [-5.983, 3.707, 14.065], [-2.701, 0.538, 14.075], [-5.986, 0.538, 14.074], [-12.478, 3.639, 14.082], [-9.224, 3.639, 14.083], [-9.213, 0.598, 14.109], [-12.486, 0.6, 14.11], [-4.344, 2.136, 15.607], [-1.091, 2.135, 15.628], [-7.599, 2.134, 15.625], [-1.088, 5.194, 15.636], [-7.602, 5.194, 15.634], [-4.344, 5.198, 15.63], [-10.85, 5.19, 15.645], [-10.85, 2.13, 15.654], [-2.721, 3.661, 17.227], [-5.971, 3.66, 17.224], [-2.72, 0.6, 17.226], [-5.972, 0.6, 17.223], [-12.476, 3.662, 17.243], [-9.227, 3.662, 17.24], [-9.228, 0.596, 17.243], [-12.475, 0.596, 17.246], [-4.345, 5.198, 18.796], [-1.094, 5.197, 18.808], [-10.852, 5.197, 18.817], [-7.599, 5.197, 18.801], [-4.345, 2.132, 18.795], [-1.097, 2.132, 18.807], [-10.852, 2.131, 18.815], [-7.597, 2.131, 18.801], [-5.972, 3.665, 20.399], [-2.72, 3.666, 20.408], [-12.478, 3.666, 20.421], [-9.225, 3.665, 20.415], [-5.972, 0.599, 20.401], [-2.718, 0.6, 20.409], [-12.478, 0.6, 20.421], [-9.227, 0.6, 20.416]]}, "structure_relaxed_in_r2scan": {"lattice_angstrom": [[0.0, 6.132, 0.0], [-13.008, 0.0, 0.0], [2.697, 1.52, 39.102]], "species": ["W", "W", "W", "W", "W", "W", "W", "W", "W", "W", "W", "W", "W", "W", "W", "W", "W", "W", "W", "W", "W", "W", "W", "W", "Ga", "Ga", "Ga", "Ga", "Ga", "Sb", "Sb", "Sb", "Sb", "Sb", "Sb", "Ga", "Ga", "Ga", "Ga", "Sb", "Ga", "Ga", "Sb", "Sb", "Sb", "Sb", "Sb", "Ga", "Ga", "Ga", "Sb", "Sb", "Sb", "Ga", "Ga", "Ga", "Sb", "Sb", "Sb", "Ga", "Ga", "Ga", "Sb", "Sb", "Sb", "Ga", "Ga", "Ga", "Sb", "Sb", "Sb", "Ga", "Ga", "Ga", "Sb", "Sb", "Sb", "Ga", "Ga", "Ga", "Sb", "Sb", "Ga", "Ga", "Sb", "Ga", "Ga", "Ga", "Ga", "Sb", "Sb", "Sb", "Sb", "Sb", "Sb", "Ga", "Ga", "Ga", "Ga", "Ga", "W", "W", "W", "W", "W", "W", "W", "W", "W", "W", "W", "W", "W", "W", "W", "W", "W", "W", "W", "W", "W", "W", "W", "W", "W", "W", "W", "W", "W", "W", "W", "W", "W", "W", "W", "W", "W", "W", "W", "W"], "cartesian_positions_angstrom": [[-10.296, 3.671, -17.19], [-7.042, 3.671, -17.191], [-7.042, 0.605, -17.188], [-10.297, 0.605, -17.185], [-3.792, 3.674, -17.185], [-3.793, 0.609, -17.178], [-0.539, 3.674, -17.186], [-0.538, 0.609, -17.18], [-8.668, 5.2, -15.554], [-8.669, 2.136, -15.571], [-2.166, 2.143, -15.573], [-5.419, 2.14, -15.585], [-11.919, 2.14, -15.582], [-11.925, 5.208, -15.566], [-5.413, 5.208, -15.567], [-2.166, 5.21, -15.557], [-7.007, 3.688, -14.051], [-10.333, 3.69, -14.056], [-7.011, 0.576, -14.045], [-10.329, 0.576, -14.04], [-3.83, 3.627, -14.045], [-0.503, 3.628, -14.049], [-3.818, 0.677, -14.01], [-0.513, 0.677, -14.01], [-2.166, 5.202, -12.76], [-8.669, 2.131, -12.743], [-5.371, 5.2, -12.486], [-11.972, 5.2, -12.486], [-8.668, 5.221, -12.488], [-2.165, 2.161, -12.236], [-5.603, 2.105, -12.16], [-11.738, 2.108, -12.162], [-8.671, 4.431, -9.903], [-12.93, 4.835, -9.844], [-4.411, 4.835, -9.843], [-2.166, 3.306, -9.747], [-6.348, 3.071, -9.627], [-10.993, 3.071, -9.626], [-8.671, 6.0, -7.69], [-2.167, 1.617, -7.637], [-0.01, 0.049, -7.568], [-4.324, 0.049, -7.568], [-6.533, 1.471, -7.562], [-10.809, 1.47, -7.561], [0.0, 4.599, -5.42], [-8.672, 4.599, -5.42], [-4.336, 4.599, -5.42], [-10.84, 3.066, -5.42], [-6.504, 3.066, -5.42], [-2.168, 3.066, -5.42], [-10.84, 1.533, -3.252], [-6.504, 1.533, -3.252], [-2.168, 1.533, -3.252], [-8.672, 0.0, -3.252], [-4.336, 0.0, -3.252], [0.0, 0.0, -3.252], [-8.672, 4.599, -1.084], [-4.336, 4.599, -1.084], [0.0, 4.599, -1.084], [-6.504, 3.066, -1.084], [-2.168, 3.066, -1.084], [-10.84, 3.066, -1.084], [-6.504, 1.533, 1.084], [-2.168, 1.533, 1.084], [-10.84, 1.533, 1.084], [-4.336, 0.0, 1.084], [0.0, 0.0, 1.084], [-8.672, 0.0, 1.084], [-4.336, 4.599, 3.252], [0.0, 4.599, 3.252], [-8.672, 4.599, 3.252], [-2.168, 3.066, 3.252], [-10.84, 3.066, 3.252], [-6.504, 3.066, 3.252], [-2.168, 1.533, 5.42], [-10.84, 1.533, 5.42], [-6.504, 1.533, 5.42], [0.0, 0.0, 5.42], [-8.672, 0.0, 5.42], [-4.336, 0.0, 5.42], [-12.982, 4.534, 7.561], [-8.705, 4.534, 7.561], [-6.496, 3.111, 7.572], [-2.182, 3.112, 7.572], [-4.339, 4.682, 7.638], [-10.843, 2.933, 7.692], [-0.158, 6.129, 9.63], [-8.525, 6.13, 9.63], [-4.341, 0.232, 9.752], [-6.589, 1.763, 9.85], [-2.094, 1.762, 9.849], [-10.845, 1.36, 9.904], [-7.781, 5.162, 12.166], [-0.908, 5.164, 12.164], [-4.345, 5.214, 12.238], [-10.851, 2.142, 12.49], [-1.141, 2.122, 12.493], [-7.546, 2.124, 12.493], [-10.85, 5.188, 12.747], [-4.344, 2.126, 12.766], [-2.691, 3.731, 14.017], [-5.997, 3.732, 14.021], [-2.684, 0.548, 14.049], [-6.006, 0.55, 14.05], [-12.509, 3.63, 14.043], [-9.19, 3.63, 14.047], [-9.186, 0.611, 14.059], [-12.511, 0.61, 14.063], [-4.345, 2.132, 15.563], [-1.097, 2.128, 15.576], [-7.594, 2.129, 15.574], [-1.092, 5.193, 15.592], [-7.599, 5.194, 15.589], [-4.344, 5.198, 15.582], [-10.85, 5.19, 15.578], [-10.85, 2.122, 15.559], [-2.718, 3.662, 17.185], [-5.973, 3.662, 17.187], [-2.719, 0.595, 17.192], [-5.972, 0.595, 17.194], [-12.477, 3.658, 17.193], [-9.223, 3.658, 17.193], [-9.222, 0.593, 17.197], [-12.477, 0.593, 17.199], [-4.345, 5.194, 18.744], [-1.094, 5.194, 18.749], [-10.85, 5.193, 18.746], [-7.598, 5.194, 18.745], [-4.345, 2.129, 18.74], [-1.096, 2.129, 18.751], [-10.85, 2.128, 18.743], [-7.597, 2.128, 18.746], [-5.972, 3.661, 20.362], [-2.72, 3.661, 20.359], [-12.477, 3.661, 20.366], [-9.224, 3.66, 20.364], [-5.971, 0.595, 20.368], [-2.718, 0.595, 20.361], [-12.477, 0.596, 20.371], [-9.225, 0.595, 20.365]]}}], "notes_on_the_results": {"notes": ["at electron barriers under 0.20 eV the Fermi level is inside r²SCAN's own conduction band, whose electrons may hold the barrier up", "the search could add or remove atoms at the chemical potentials given, as if from a reservoir, and the interface energy includes what that gained; had the two crystals been their only source, with pure elements left over, the same cells would give 1.76 J/m², or less if those elements reacted in turn", "the calculated gap is 0.2 to 0.4 eV narrower than the measured one"]}, "run_times": ["structure search with the learned potential PET-MAD, 3 runs (96 to 153 atoms): 444 to 534 s each on 16 vCPUs (Intel Xeon).", "r²SCAN relaxation in our DFT code (140 atoms): 247 s on 16 vCPUs (AMD EPYC).", "r²SCAN single point in our DFT code (140 atoms): 754 s on 16 vCPUs (AMD EPYC)."]}